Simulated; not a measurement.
{"formula": "NaNdSe2", "space_group": "R-3m", "property": "large polarons", "method": {"name": "r²SCAN+rVV10, by Fröhlich's model and Feynman's solution of it, from the band masses, the Born charges and the vibrations at Γ, with the response to a field in r²SCAN", "program": "our DFT code", "known_error": "In our tests on six simple semiconductors and halides, the electrons' coupling lay within 20% of the value that follows from measurements in five (listed by Devreese, arXiv:cond-mat/0004497) and was half of it in CuCl (whose measured phonon we took from memory), and holes, edges of d or f bands and compounds of Pb, Bi or Po weren't tested; none of those tests used our PAW files with 4f in the core."}, "notes": ["Spin–orbit coupling is left out. Where an edge is made of the levels of Se, other than s levels, it can change that carrier's mass severalfold, and the other values change with the mass.", "With 4f held in the core, the band edges are those of the other electrons, and the real crystal may have a 4f level between them.", "Masses are in electron masses, at the polar phonons' energy from each band edge, and α is the Fröhlich coupling. The model leaves out short-range forces, which can trap a carrier whatever its α.", "Here k is in the reciprocal vectors of the cell that is given.", "The remaining notes are on the crystal's structure and ground state.", "Nd is calculated as trivalent, with its 4f electrons held in the core, so their moment and levels are left out. Its PAW file is pslibrary's, regenerated with an added f projector that was set by agreement with VASP.", "The gap in r²SCAN+rVV10 is usually too narrow, but the 4f levels that are left out, above all Pr's and Tb's, can really lie inside a wide gap, and make the real one narrower still."], "structure": {"cell": {"a": 4.248, "c": 20.638}, "sites": [["Na", "3a", 0, 0, 0], ["Nd", "3b", 0, 0, 0.5], ["Se", "6c", 0, 0, 0.2468]], "relaxed_in": "r²SCAN+rVV10", "starting_structure": "a calculated one from the Materials Project"}, "values": {"electron_frohlich_coupling": 1.75, "electron_polaron_binding_meV": 47, "electron_polaron_mass_m_e": 0.69, "hole_frohlich_coupling": null, "hole_polaron_binding_meV": null, "hole_polaron_mass_m_e": null, "mean_longitudinal_polar_phonon_meV": 26}, "ground_state": {"method": "r²SCAN+rVV10", "program": "our DFT code", "energy_above_hull_meV_per_atom": 0, "magnetic_order_without_4f_moments": "none"}, "notes_on_the_results": {"notes": ["ε∞ is 5.64 and ε₀ is 14.2, and 1/ε∞ − 1/ε₀, as a mean over directions, is 0.106. The longitudinal polar modes that screen most lie at about 27 meV.", "Electrons, at the zone-boundary point k = (0, 0.5, 1): the conductivity mass is 0.47, and α uses ⟨√m⟩² = 0.52. Summed over the polar modes, α is 1.75, and with a mean phonon of 26 meV the length √(ħ/2mω) is 16.6 Å. The polaron is bound by 47.2 meV, and its mass is 0.69. With the band's anisotropy, the coupling adds to the polaron's mass, to first order, as α = 2.00 would in a round band. By direction and band, the masses run from about 0.30 to 1.6 or more, so one mass stands for them only roughly.", "Holes, at Γ: the conductivity mass is 0.98, and α uses ⟨√m⟩² = 1.4, over 3 bands. Summed over the polar modes, α is 2.80, and with a mean phonon of 26 meV the length √(ħ/2mω) is 10.3 Å. The polaron is bound by 76.9 meV, and its mass is 2.0. With the band's anisotropy, the coupling adds to the polaron's mass, to first order, as α = 3.37 would in a round band. The bands' mixing, which is left out, would make the polaron heavier. By direction and band, the masses run from about 0.24 to 9.5 or more, so one mass stands for them only roughly. The conductivity mass and the polaron's mass are unsure, since they depend on how the band is interpolated and averaged between the calculated directions. The band is no ellipsoid, and by a rough estimate its warping could change the polaron's mass by over a fifth. None of these numbers for the holes counts as a value, since in r²SCAN+rVV10 another valley, or a flat stretch of the band, lies within 0.05 eV of their edge, and the model leaves that out.", "Each band within 0.12 eV of an edge is calculated out to 0.4 Å⁻¹ from it, and interpolated smoothly between the calculated directions. The conductivity mass is from the carriers' mean squared speed in those bands, by Boltzmann's weights. Their kT is set to two fifths of the phonons' energy, so that a parabolic band's current would be carried at that energy.", "For the coupling and the range of masses, a band is taken as a parabola in each direction, which understates α and the polaron's mass where it flattens further out. Where it doesn't reach the phonons' energy, the parabola is fitted where it comes nearest to that, and is rough. In the coupling, a split-off band counts by its Boltzmann factor at 300 K, or is left out if it's over 0.04 eV away and flat in some direction. A polaron's mass is the conductivity mass times the factor that Feynman's whole solution gives for the ellipsoid that best fits its band."]}, "run_times": {"this_property": ["Our DFT code, r²SCAN+rVV10 finite-difference Γ-point phonons with their ground state (4 atoms, 196 k-points): 2.0 min on 16 vCPUs (AMD EPYC).", "Our DFT code, r²SCAN DFPT permittivity and Born charges with their ground state (4 atoms, 196 k-points, 256-point k-mesh for the field's response in a reduced basis, 1,944-point k-mesh for the sum of the electric susceptibility): 3.2 min on 4 vCPUs (AMD EPYC).", "Our DFT code, r²SCAN+rVV10 single point with band energies, 2 runs (4 atoms, 108 k-points): 9 s (bands at 56 k-points) and 10 s (bands at 98 k-points) on 4 vCPUs (Intel Xeon).", "Together these used 46 vCPU-minutes."]}}